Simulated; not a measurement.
{"formula": "Pd6GaTe", "space_group": "P4/mmm", "property": "relaxed structure and formation energy", "method": {"name": "r²SCAN", "program": "dft", "known_error": "On alloys and other crystals with few anions or none in our tests, it missed measured formation enthalpies by 0.05 eV per atom and volumes by 1.5% on average. Its competing phases and elements may have used any of our builds. Put on one zero, their energies agreed within 0.13 meV per atom in nine of ten, but about one magnetic run in fifty ended in another state."}, "notes": ["A learned potential took the relaxation's first steps, and DFT finished it. No distortion of lower symmetry was looked for, except any that an order of spins or orbitals brings, so the crystal may be unstable against one.", "The values with spin–orbit coupling rest on a further run, with no atom moved. All the others leave it out.", "The hull is built from a list of measured and predicted phases of these elements, in the same method. Most of those were relaxed by a learned potential and then loosely by DFT, which in a few left the potential's cell as it was.", "In our tests the cohesive energies of 22 transition metals missed by 0.4 eV per atom on average, and a compound carries its elements' errors in proportion.", "The states at the Fermi level are averaged over about 0.1 eV.", "A label such as Pd1 counts that element's sites, in the structure's order.", "Our list of phases has no other structure of this formula, so none was compared."], "structure": {"cell": {"a": 3.984, "c": 7.897}, "sites": [["Pd", "1a", 0, 0, 0], ["Pd", "1b", 0, 0, 0.5], ["Pd", "4i", 0, 0.5, 0.2373], ["Ga", "1c", 0.5, 0.5, 0], ["Te", "1d", 0.5, 0.5, 0.5]], "relaxed_in": "r²SCAN", "before_relaxation": {"source": "a calculated one from the Alexandria database", "space_group": "P4/mmm", "cell": {"a": 4.025, "c": 7.922}, "sites": [["Pd", "1a", 0, 0, 0], ["Pd", "1b", 0, 0, 0.5], ["Pd", "4i", 0, 0.5, 0.239], ["Ga", "1c", 0.5, 0.5, 0], ["Te", "1d", 0.5, 0.5, 0.5]]}}, "values": {"formation_energy_eV_per_atom": -0.328, "energy_above_hull_meV_per_atom": 65, "cohesive_energy_eV_per_atom": 4.04, "band_gap_eV": 0.0, "states_at_fermi_level_per_eV_per_atom": 0.48, "unenhanced_sommerfeld_coefficient_mJ_per_K2_per_mol_of_atoms": 1.14, "density_g_per_cm3": 11.07, "volume_Å3_per_atom": 15.67, "magnetic_order": "none", "formation_energy_with_spin_orbit_eV_per_atom": -0.322, "band_gap_with_spin_orbit_eV": 0.0, "states_at_fermi_level_with_spin_orbit_per_eV_per_atom": 0.48, "dimensions_of_bonding": 3, "is_polar": false, "nearest_neighbours_Å": {"Pd–Ga": 2.73, "Pd–Pd": 2.73, "Pd–Te": 2.82}, "neighbours": {"Pd1": "8 Pd at 2.73 Å and 4 Ga at 2.82 Å [cuboctahedron]", "Pd2": "4 Te at 2.82 Å and 8 Pd at 2.88 Å", "Pd3": "8 Pd (2 at 2.73, 4 at 2.82 and 2 at 2.88 Å), 2 Ga at 2.73 Å and 2 Te at 2.88 Å", "Ga": "12 Pd (8 at 2.73 and 4 at 2.82 Å) [cuboctahedron]", "Te": "12 Pd (4 at 2.82 and 8 at 2.88 Å) [TePd₁₂ cuboctahedron]"}, "shortest_distances_of_other_pairs_Å": {"Ga–Ga": 3.98}, "lowest_mixture_of_other_formulas": [{"formula": "Pd13Ga5", "space_group": "C2/m", "share_of_atoms": 0.45, "formation_energy_eV_per_atom": -0.558, "structure_is_from": "the Materials Project"}, {"formula": "Pd5Te", "space_group": "C2/m", "share_of_atoms": 0.407, "formation_energy_eV_per_atom": -0.208, "structure_is_by_analogy": true}, {"formula": "Pd3Te2", "space_group": "R32", "share_of_atoms": 0.143, "formation_energy_eV_per_atom": -0.398, "structure_is_from": "OQMD"}], "energy_above_that_mixture_meV_per_atom": 65}, "notes_on_the_results": {"notes": ["Through its 4 Te, Pd2 shares edges with 12 Pd, and corners with 20 Pd (Pd–Te–Pd 119 to 180°). Through its 2 Te, Pd3 shares edges with 3 Pd, and corners with 16 Pd (Pd–Te–Pd 59 to 180°). That count leaves out Ga.", "The formation energy is relative to fcc Pd (ferromagnetic in r²SCAN, unlike the real metal; the moments lower that metal by about 10 meV per Pd atom), α-Ga and trigonal Te.", "No lower state came from starting with parallel spins."]}, "run_times": {"relaxation_and_ground_state": ["The learned potential PET-MAD, first guess at the structure, which DFT may not use (8 atoms): 10 s on 4 vCPUs (AMD EPYC).", "r²SCAN single point, 5 runs (8 atoms): from 9 s (294 k-points, light settings) to 19 s (810 k-points) on 4 vCPUs (AMD EPYC), summing to 68 s.", "r²SCAN relaxation (8 atoms, 294 k-points, 6 steps): 17 s on 4 vCPUs (AMD EPYC).", "r²SCAN single point with band energies (8 atoms, 384 k-points, bands at 178 k-points): 24 s on 4 vCPUs (AMD EPYC).", "r²SCAN single point with density of states (8 atoms, 144 k-points, 1,152-point k-mesh for the density of states): 18 s on 4 vCPUs (AMD EPYC).", "r²SCAN+SOC single point with density of states (8 atoms, 144 k-points, 1,152-point k-mesh for the density of states): 19 s on 16 vCPUs (AMD EPYC).", "Together these used 14 vCPU-minutes."]}}